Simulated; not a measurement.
{"formula": "BaZn2As2", "space_group": "Pnma", "property": "the gap in a hybrid that is tuned to an exact condition in this crystal", "method": {"name": "an optimally tuned hybrid, starting from the crystal as relaxed in r²SCAN", "program": "Our DFT code; Quantum ESPRESSO 7.5 and the patched development version 8.0dev_s227 for the tuning; Wannier90 4.0.3", "run_in": "an optimally tuned hybrid with spin–orbit coupling", "in_general": "It is a PBE-based variant of Wing et al.'s hybrid (arXiv:2012.03278). Exact exchange has a share 1/ε∞ at long range. At short range it is tuned until removing an electron from a valence Wannier function costs its level's depth. Elements beyond Ni bring spin–orbit coupling. On 16 simple solids' measured cells, ours missed measured gaps by 0.13 eV on average, 0.4 at worst, allowing for omitted zero-point motion. Quantum ESPRESSO gives the energies, Wannier90 the function, pydefect the images' term and our DFT code the bands. Our own scripts find the share and the function's level and spread, and take spin–orbit coupling and off-mesh edges from a simpler hybrid.", "caveats": ["With r²SCAN's permittivity in place of a hybrid's, this version's gaps lay 0.1 eV under the published method's on average in 16 solids, and 0.3 eV under at most."]}, "notes": ["The crystal as relaxed in r²SCAN was calculated, with no atom moved, in a hybrid based on PBE whose share of exact exchange changes smoothly with the distance between electrons, from one value to another, and is half-way at 1.3 Å. That distance, set by a range parameter of 0.2 per bohr, is held fixed. Quantum ESPRESSO and Wannier90 tuned the share, and our DFT code gave the bands.", "The share at short range was tuned on a Wannier function of the topmost isolated valence bands (6 per formula unit), the one whose mean level was highest in a first trial. Its centre is at As, and its spread is 4.05 Å²."], "values": {"band_gap_by_the_optimally_tuned_hybrid_in_eV": 0.74, "excess_of_the_least_direct_gap_over_the_band_gap_by_the_optimally_tuned_hybrid_in_eV": 0, "tuned_share_of_exact_exchange_at_short_range_in_%": 24.4, "spread_of_the_Wannier_function_that_it's_tuned_on_in_Å²": 4.05}, "structure": {"cell": {"a": 10.032, "b": 4.246, "c": 10.874}, "sites": [["Ba", "4c", 0.247, 0.25, 0.3262], ["Zn", "4c", 0.048, 0.25, 0.6172], ["Zn", "4c", 0.099, 0.25, 0.0505], ["As", "4c", 0.3504, 0.25, 0.0399], ["As", "4c", 0.4788, 0.25, 0.6595]], "relaxed_in": "r²SCAN", "starting_structure": "a measured one from the Crystallography Open Database"}, "notes_on_the_results": {"notes": ["At long range the share is 8.0%, the inverse of the electronic permittivity, which by perturbation theory in r²SCAN is 12.5, the mean of the principal values 12.3, 12.4 and 12.8.", "In exact theory, taking an electron out of the highest filled level costs just that level's depth. A solid's bands are too spread out to show whether a hybrid obeys this, so it is asked of the function. In a cell of 60 atoms, with 0.15 eV added for the hole's periodic images, taking the electron out cost 0.02 eV more than the depth at a share of 23%, and 0.03 eV less than the depth at a share of 27%. A straight line through those gives the tuned share, 24.4%. An error of a tenth in the images' term would move that by 1.3 points.", "Band gap in the tuned hybrid, with spin–orbit coupling: 0.74 eV, direct, at Γ. Without the coupling the band gap is 0.81 eV. The change that the coupling makes was found on a coarser k-mesh."]}, "run_times": {"this_calculation": ["Our DFT code, r²SCAN DFPT permittivity and Born charges with their ground state (20 atoms, 84 k-points, further k-points of its own for the field's response): 9.5 min on 16 vCPUs (Intel Xeon).", "pydefect, image-charge correction: 3 s on 4 vCPUs (AMD EPYC).", "Our DFT code, PBE-based global hybrid single point (20 atoms, 32 k-points): 64 s on 32 vCPUs (AMD EPYC).", "Our DFT code, PBE-based global hybrid single point (20 atoms, 8 k-points): 42 s on 16 vCPUs (AMD EPYC).", "Our DFT code, range-separated hybrid single point (20 atoms, 32 k-points): 72 s on 32 vCPUs (AMD EPYC).", "Our DFT code, range-separated hybrid single point (20 atoms, 8 k-points): 68 s on 16 vCPUs (Intel Xeon).", "Our DFT code, r²SCAN+SOC single point with band energies (20 atoms, 36 k-points, with a search for the band edges over many further k-points): 65 s on 16 vCPUs (AMD EPYC).", "Our DFT code, PBE-based global hybrid single point with band energies (20 atoms, 8 k-points, bands at 2 k-points): 87 s on 16 vCPUs (Intel Xeon).", "Our DFT code, PBE-based global hybrid+SOC single point (20 atoms, 8 k-points): 12 min on 16 vCPUs (AMD EPYC)."]}}